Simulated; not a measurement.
{"formula": "SrBi2Ta2O9", "space_group": "Cmc2_1", "property": "a dopant's or impurity's charge states, levels and formation energy", "of": {"defect": "interstitial H"}, "series": ["Guests between the atoms in SrBi2Ta2O9 (Cmc2_1)", "H between the atoms in different crystals"], "results": {"r²SCAN": {"method": {"name": "r²SCAN supercell at one k-point, searched from several starting structures in PBEsol, corrected for its size, and set against HSE06's band edges, with the energies of the states that are stable or nearly so from a larger supercell of 252 atoms", "program": "VASP 6.6.1 for the supercells and the alignment of the band edges, and our DFT code for the host's permittivities, gap in HSE06 and competing phases, with our own scripts for the search, the relaxations and the size correction", "known_error": "As it's run here, 10 levels of interstitial hydrogen were 0.07 eV from measured ones on average, or 25% of their mean depth, and mostly too deep. The tests of the method as it's run here weren't blind: the calculation, and our rules for which values count, were refined after results on those cases had been seen, though nothing was fitted to them. With earlier builds and no larger supercell, a blind test passed our mark on hydrogen in eight semiconductors, whose depths were 0.07 eV from measured ones on average (17% of the mean depth). In wide gaps hydrogen came out deep where a shallow state is also seen. Formation energies were checked only for 8 interstitial 3d metals in Si, and were 0.43 eV (16%) from measured ones on average, and mostly too low.", "formation_energies": "They are VASP's, all lowered by 0.03 eV, which is our DFT code's difference from it on single points at a charge of +1, each with its own elements. That is because VASP's PAW files here are lighter."}, "values": {"host_band_gap_in_HSE06_eV": 3.77, "stable_charges": [1, -1], "further_charges_may_be_stable": true, "transition_levels": [{"charges": "+1/-1", "above_valence_band_eV": 3.73, "below_conduction_band_eV": 0.04}], "formation_energy_with_fermi_level_at_valence_band_top_eV": {"+1": -2.1, "-1": 5.36}, "formation_energy_with_fermi_level_in_mid_gap_eV": -0.22, "growth_for_these_energies": {"favours_the_defect": "most", "chemical_potentials_from_elements_at_0_K_eV": {"H": -0.71}, "in_equilibrium_with": ["H₂ gas at 1000 K and 1 bar"]}}, "bader_charges": {"method": "Bader's partition of r²SCAN's density in our DFT code, on VASP's structures and spins, in units of e. They are usually much smaller than formal charges.", "by_the_cell's_charge": {"+1": {"guest": 0.57, "nearest_neighbours": [{"element": "O", "count": 1, "mean_charge": -1.28, "in_the_perfect_crystal": -1.25}]}, "−1": {"guest": -0.45, "nearest_neighbours": [{"element": "Bi", "count": 1, "mean_charge": 1.95, "in_the_perfect_crystal": 1.98}, {"element": "Ta", "count": 1, "mean_charge": 2.9, "in_the_perfect_crystal": 3.02}, {"element": "O", "count": 2, "mean_charge": -1.26, "in_the_perfect_crystal": -1.28}]}}}, "second_code": {"method": "Our DFT code repeated the stable states in r²SCAN as single points on VASP's structures and spins, with its own PAW files and its own energies of the elements. It then searched each for a lower electronic state, with the spin free and the atoms held. The structures, the band edges, any change in a larger supercell and any hydrogen-like estimate are taken from the first calculation, so those aren't checked.", "levels_above_valence_band": {"(+1/−1)": {"VASP_eV": 3.73, "dft_eV": 3.75, "difference_as_percent_of_the_gap": 0.7}}, "formation_energy_from_the_elements_in_mid_gap": {"VASP_eV": -0.91, "dft_eV": -0.93, "difference_as_percent": -2.9}, "search_by_charge": {"+1": "It found no state more than 0.05 eV lower.", "−1": "It found no state more than 0.05 eV lower."}}}, "HSE06": {"method": {"name": "HSE06 supercell at one k-point, with the atoms relaxed from where r²SCAN left them after a search in PBEsol, and corrected for its size, with r²SCAN's changes of energy in a larger supercell of 252 atoms", "program": "Our DFT code, after the semilocal runs in VASP 6.6.1, with our own scripts for the search, the relaxations and the size correction", "known_error": "As it's run here, 10 levels of interstitial hydrogen were 0.06 eV from measured ones on average, or 23% of their mean depth. The tests of the method as it's run here weren't blind: the calculation, and our rules for which values count, were refined after results on those cases had been seen, though nothing was fitted to them. With an earlier build of VASP, no larger supercell and the atoms held, a blind test passed our mark on hydrogen in eight semiconductors, whose depths were 0.09 eV from measured ones on average (20% of the mean depth). In wide gaps hydrogen came out deep where a shallow state is also seen."}, "values": {"host_band_gap_eV": 3.76, "stable_charges": [1, 0], "transition_levels": [{"charges": "+1/0", "rests_on": "a hydrogen-like model with r²SCAN's band mass", "above_valence_band_eV": 3.76, "below_conduction_band_eV": 0.0, "kind": "shallow donor"}]}}, "DD-RSH-CAM": {"method": {"name": "DD-RSH-CAM supercell at one k-point, with the atoms relaxed from where r²SCAN left them after a search in PBEsol, and corrected for its size, with r²SCAN's changes of energy in a larger supercell of 252 atoms", "program": "Our DFT code, after the semilocal runs in VASP 6.6.1, with our own scripts for the search, the relaxations and the size correction", "known_error": "As it's run here, 10 levels of interstitial hydrogen were 0.18 eV from measured ones on average, or 67% of their mean depth, and mostly too deep. We count that as a miss. The tests of the method as it's run here weren't blind: the calculation, and our rules for which values count, were refined after results on those cases had been seen, though nothing was fitted to them. With an earlier build of VASP, no larger supercell and the atoms held, a blind test passed our mark on hydrogen in eight semiconductors, whose depths were 0.13 eV from measured ones on average (29% of the mean depth). In wide gaps hydrogen came out deep where a shallow state is also seen."}, "values": {"host_band_gap_eV": 4.43, "stable_charges": [1, -1], "further_charges_may_be_stable": true, "transition_levels": [{"charges": "+1/-1", "above_valence_band_eV": 4.33, "below_conduction_band_eV": 0.1}]}}}, "agreement": "The functionals r²SCAN, HSE06 and DD-RSH-CAM agree that this defect can turn positive (a donor level), but not on whether it can also turn negative (an acceptor level): in r²SCAN and DD-RSH-CAM it is stable at a charge of +1 and −1; in HSE06 at +1 and 0. A level counts here however deep it is, and needn't dope the crystal. Further charges may be stable in r²SCAN and DD-RSH-CAM. The one level that can be compared is (+1/−1): r²SCAN and DD-RSH-CAM put it 99% and 98% of the way up their gaps, and differ by 1% of the gap. These results aren't independent: the hybrids start from r²SCAN's structures and spins, or from each other's, and try no other charge, and r²SCAN takes HSE06's band edges.", "formation_energy_from_the_elements_in_mid_gap": {"about": "The guest comes from its element at 0 K, and any atom that it replaces returns to its own, so no compound limits their chemical potentials. The Fermi level is in the middle of HSE06's gap, and each method has its own lowest charge there. The elements have r²SCAN's structures and magnetic orders in each method, but for weak moments and moves worth under 0.05 eV, and any change that r²SCAN found in a larger supercell is added in each. Unless it's noted otherwise, the r²SCAN and rev-vdW-DF2 values are VASP's, shifted by our DFT code's difference from it on single points in r²SCAN. The HSE06 value comes from the same code and supercells as its levels, with no dispersion forces. The rev-vdW-DF2 value comes from single points in VASP on r²SCAN's structures and spins, at each charge within 0.5 eV of the lowest in r²SCAN. HSE06's and rev-vdW-DF2's formation energies haven't been checked against measurements.", "r²SCAN": {"program": "VASP, shifted towards our DFT code", "charge": 1, "energy_eV": -0.93}, "HSE06": {"program": "our DFT code", "charge": 1, "energy_eV": -0.97, "by_charge_with_fermi_level_at_valence_band_top_eV": {"+1": -2.85}}, "rev-vdW-DF2": {"program": "VASP, shifted towards our DFT code", "charge": 1, "energy_eV": -0.84}, "agreement": {"on_the_sign": "they agree", "spread_eV": 0.13, "spread_as_percent_of_the_mean_size": 14}}, "explaining_quantities": {"about": "These are for the first supercell, and the charges that came out stable, except those whose energy is only an estimate. Each functional relaxes from the last one's structure, and stops once it's predicted to gain under 8 meV more (16 in r²SCAN, after its first step), so distances may be a few hundredths of an Å off its own minimum, or still the last one's. One k-point can split bonds that should be equal, by as much as 6% for a soft centre in a narrow gap, and so a splitting of that size doesn't show a real distortion. A guest's move off its site may be false too. Orbitals are Kohn–Sham ones at the supercell's one k-point, which misses the band edges, and count from that functional's own valence-band top with no correction for the cell's charge, so they aren't transition levels. The nearest atoms needn't all be bonded.", "host_band_edges_on_r²SCAN's_structure_with_the_mean_potentials_aligned": {"r²SCAN": {"valence_band_top_eV": 0.0, "conduction_band_bottom_eV": 2.92}, "HSE06": {"valence_band_top_eV": -0.57, "conduction_band_bottom_eV": 3.2}}, "host_static_permittivity_in_r²SCAN_principal_values": [65.8, 75.7, 85.4], "r²SCAN": {"moments_and_shares": "within VASP's atomic spheres", "by_charge": {"+1": {"nearest_atoms_Å": {"O": [0.97, 2.28, 2.53, 2.59]}, "largest_move_of_a_host_atom_Å": 0.16, "the_cell's_moment_μB": 0, "highest_filled_orbital": {"eV": -0.04, "percent_on_the_guest": 0}, "lowest_empty_orbital": {"eV": 3.25, "percent_on_the_guest": 0}}, "-1": {"nearest_atoms_Å": {"Ta": [1.86], "O": [2.2, 2.2, 2.29], "Bi": [2.24]}, "largest_move_of_a_host_atom_Å": 0.33, "the_cell's_moment_μB": 0, "highest_filled_orbital": {"eV": 1.0, "percent_on_the_guest": 19}, "lowest_empty_orbital": {"eV": 3.26, "percent_on_the_guest": 0}}}}, "HSE06": {"moments_and_shares": "Hirshfeld's and Voronoi's, in our DFT code", "by_charge": {"+1": {"nearest_atoms_Å": {"O": [0.96, 2.37, 2.55, 2.59]}, "largest_move_of_a_host_atom_Å": 0.15, "the_cell's_moment_μB": 0, "highest_filled_orbital": {"eV": -0.03, "percent_on_the_guest": 0}, "lowest_empty_orbital": {"eV": 4.12, "percent_on_the_guest": 0}}}}, "DD-RSH-CAM": {"moments_and_shares": "Hirshfeld's and Voronoi's, in our DFT code", "by_charge": {"+1": {"nearest_atoms_Å": {"O": [0.95, 2.46, 2.5, 2.65]}, "largest_move_of_a_host_atom_Å": 0.16, "the_cell's_moment_μB": 0, "highest_filled_orbital": {"eV": -0.03, "percent_on_the_guest": 0}, "lowest_empty_orbital": {"eV": 4.8, "percent_on_the_guest": 0}}, "-1": {"nearest_atoms_Å": {"Ta": [1.83], "O": [2.18, 2.19, 2.28]}, "largest_move_of_a_host_atom_Å": 0.32, "the_cell's_moment_μB": 0, "highest_filled_orbital": {"eV": 1.13, "percent_on_the_guest": 36}, "lowest_empty_orbital": {"eV": 4.83, "percent_on_the_guest": 0}}}}}, "structure": {"host": {"relaxed_in": "r²SCAN", "relaxed_by": "our DFT code", "cell": {"a": 25.143, "b": 5.553, "c": 5.558}, "sites": [["Sr", "4a", 0, 0.2478, 0], ["Bi", "8b", 0.1999, 0.2819, 0.0875], ["Ta", "8b", 0.0833, 0.2521, 0.4973], ["O", "4a", 0, 0.2068, 0.4833], ["O", "8b", 0.0675, 0.4914, 0.7453], ["O", "8b", 0.0836, 0.0127, 0.2263], ["O", "8b", 0.1567, 0.317, 0.4776], ["O", "8b", 0.2503, 0.0204, 0.2961]], "starting_structure": "a measured one from the Crystallography Open Database"}, "defect_in_r²SCAN": {"supercell_vectors_Å": [[0.0, 0.0, -11.117], [0.0, 11.105, -5.558], [12.571, -2.776, 0.0]], "the_16_nearest_atoms_from_the_guest_by_charge_Å": {"+1": [["O", -0.6, 0.57, -0.5], ["O", 1.59, -1.17, 1.13], ["O", 1.65, -1.0, -1.63], ["O", 1.69, 1.59, 1.16], ["Ta", -2.65, 0.24, -0.49], ["Bi", 0.4, -2.77, -0.02], ["O", -2.44, -1.23, 0.76], ["Bi", 0.42, 0.5, 2.81], ["O", 1.68, 1.76, -1.61], ["Bi", 2.93, 0.12, -0.02], ["Bi", 0.48, 0.45, -2.91], ["Bi", 0.48, 2.97, -0.03], ["O", -2.48, -1.05, -2.01], ["O", -2.9, 1.58, 0.91], ["O", -0.64, 2.69, 2.21], ["O", -0.66, -2.94, 2.19]], "-1": [["Ta", -1.13, 0.03, -1.48], ["O", 0.63, 0.49, -2.05], ["O", -1.38, -1.65, -0.48], ["Bi", 1.62, 0.21, 1.53], ["O", -1.78, 1.42, -0.26], ["O", 0.57, 2.39, 1.06], ["O", -1.22, -1.28, 2.38], ["O", 2.89, 1.29, -0.03], ["O", 2.9, -1.46, 0.03], ["Ta", -1.27, 2.79, 1.15], ["Ta", -1.28, -2.79, 1.14], ["O", -1.67, 1.45, 2.53], ["O", 0.57, -3.16, 1.02], ["Bi", 1.7, 2.64, -1.25], ["Sr", -3.37, 0.0, 1.18], ["Bi", 1.66, -2.95, -1.17]]}}}, "notes": {"on all the methods": ["Charges from +1 to −1 were calculated, in a supercell of 112 atoms whose images lie 11.1 Å apart. There, at one mean-value k-point, away from Γ, VASP relaxed 63 defect structures with PBEsol, and then, with r²SCAN, the best at each charge that the defect held. A relaxation stops, often at its first step in the second functional, once it is predicted to gain under 4 meV more in the first or 8 meV in the second (16 after its first step), and that gain is counted. One that runs out of steps may have up to 50 meV left. The size correction (after Kumagai and Oba) uses a static permittivity of 66 to 85 by axis. Of the structures in PBEsol, 24 began from random places, at charges of +1 and −1, and eight of these came to no usable end. Where PBEsol left other forms near the best there, the lowest few were relaxed in r²SCAN too. Last, four in PBEsol began from the best structure of a nearby charge. That stage found no clearly lower state that is counted.", "Only its likeliest places and some random ones were calculated, so a lower one may have been missed.", "Only the nearest neighbours are listed, so longer bonds may be left out.", "Every value leaves out spin–orbit coupling, which in r²SCAN narrows the host's gap by 0.02 eV (1%).", "The host was relaxed with its symmetry kept. On a coarser k-mesh that both codes took, VASP's gap with the supercell's PAW files differs from our DFT code's in HSE06 by −0.061 eV (−1.6%), and in DD-RSH-CAM by −0.062 eV (−1.4%). The conduction-band bottom is set by our DFT code's gap, so depths below it from VASP's cells would change by as much against VASP's own.", "DD-RSH-CAM's share of exact exchange comes from the electronic permittivity in r²SCAN, and wasn't made self-consistent. Fitted to the screening in the random-phase approximation on r²SCAN's bands, its inverse range is 1.40 Å⁻¹.", "The search can still miss a lower structure. In 91 settled defects of a random sample, twelve further random starting structures at each charge that they held lowered the least energy at some Fermi level by over 0.1 eV in 11, in r²SCAN's first supercell. The median of those falls was 0.4 eV (17% of the gap), and the largest 1.9 eV. Counting unstable charges too, 27 of 424 states fell by over 0.1 eV. This record's values include no such further random structures.", "To scale any error here, 0.1 eV is 2.7% of this crystal's gap in HSE06. The tests and other runs of ours that the methods' notes cite mostly used earlier builds of the programs."], "on r²SCAN": ["Aligned by the mean electrostatic potential, HSE06's valence-band top lies 0.57 eV below r²SCAN's, and its conduction-band bottom 0.28 eV above r²SCAN's, whose gap is 2.92 eV with the supercell's settings. Unless it is said below, a deep level stays put while those edges move, so its depth changes by that edge's shift.", "With r²SCAN, VASP also relaxed the states that are stable or nearly so in a larger supercell, of 252 atoms whose images lie 15.1 Å apart, and corrected them likewise. That changed their energies by −0.01 eV at +1, −0.01 eV at 0 and −0.01 eV at −1. The results include those changes, while the structures are the first cell's. Any other charge takes the change of the nearest one that was repeated. Counting from the valence-band top, the first cell alone gave (+1/−1) at 3.73 eV.", "The level (+1/−1) takes more than one electron at once, but there the charge 0 lies 0.04 eV higher by a hydrogen-like estimate, so near that a negative U isn't shown.", "At a charge of +1, it has 1 O at 0.97 Å. At a charge of −1, it has 1 Ta at 1.86 Å, 2 O at 2.20 Å and 1 Bi at 2.24 Å.", "H₂ is taken as no richer than at 1000 K and 1 bar, and all else is at 0 K. With the Fermi level less than 2.10 eV above the valence-band top its energy is below zero, so it would form until it had pushed the Fermi level back.", "The level (+1/−1) lies inside r²SCAN's own conduction band, and would leave the gap if it moved with that edge to HSE06's. The level (+1/−1) lies so near the conduction-band bottom that the charge −1 may not be stable. In such a compound of Bi and Ta, HSE06's gap may be too wide as well as too narrow, and the levels' depths err with it. The edges' error also passes into the formation energies of charged states, and of those with a shallow or localised carrier.", "The chemical potentials rest on energies at 0 K in r²SCAN, by our DFT code, of the elements, the host and any competing phases, each relaxed within its symmetry and searched for lower magnetic states in small cells. Those phases were picked from lists of known and predicted crystals by earlier calculations and learned potentials' estimates, so one may have been missed. Unmeasured cells that seem to be only the host with a little of the guest weren't counted."], "on HSE06": ["Our DFT code then relaxed the perfect cell and three of the defect's structures in HSE06, on the same lattice. The perfect cell's atoms moved by up to 0.07 Å, which gained 0.29 eV, and the defect's structures were given the same moves beforehand. The valence-band top and the gap of 3.76 eV are HSE06's by our DFT code for the crystal's own cell, whose atoms were relaxed likewise, but on a k-mesh and with its symmetry kept. That narrowed the gap by 0.01 eV.", "At each structure's end our DFT code searched for a lower electronic state, with the net spin free. The atoms were held in that search, so it can miss a state that is lower only once they have moved. For the states that count it found none more than 0.03 eV lower.", "With r²SCAN, VASP also relaxed the states that are stable or nearly so in a larger supercell, of 252 atoms whose images lie 15.1 Å apart, and corrected them likewise. That changed their energies by −0.01 eV at +1, −0.01 eV at 0 and −0.01 eV at −1. HSE06 wasn't run in that cell, and its energies at those charges are given the same changes. Any other charge takes the change of the nearest one that was repeated.", "As the Fermi level rises through the gap, the defect's charge goes from +1 to 0. (+1/0) is shallow: no deeper state of its electron was found, and a hydrogen-like model with a calculated band mass of 0.54 free-electron masses binds it by under 0.01 eV. No negative state was found to be stable in the gap (though the crossing (+1/−1) lies only 0.06 eV inside the conduction band).", "Counting from the valence-band top, the study from r²SCAN's energies, in HSE06's gap of 3.77 eV on r²SCAN's structure, has (+1/−1) at 3.73 eV.", "At a charge of +1, it has 1 O at 0.96 Å.", "At a charge of −1 it can rearrange, but the best such structure that was found misses being stable by 0.13 eV where it comes nearest: it has 1 Ta at 1.83 Å and 2 O at 2.18 Å.", "The defect's own relaxation in HSE06 gained 0.07 eV at +1, 0.03 eV at 0 and 0.03 eV at −1.", "From H₂ gas at 1000 K and 1 bar, whatever else that would form, H⁺ costs −2.14 eV with the Fermi level at the valence-band top.", "A shallow level's depth isn't the hybrid's own, since the model takes the mass and permittivity that the study in r²SCAN used. In such a compound of Bi and Ta, HSE06's gap may be too wide as well as too narrow, and the levels' depths err with it."], "on DD-RSH-CAM": ["Our DFT code then relaxed the perfect cell and three of the defect's structures in DD-RSH-CAM, on the same lattice. The perfect cell's atoms moved by up to 0.13 Å, which gained 1.07 eV, and the defect's structures were given the same moves beforehand. The valence-band top and the gap of 4.43 eV are DD-RSH-CAM's by our DFT code for the crystal's own cell, whose atoms were relaxed likewise, but on a k-mesh and with its symmetry kept. That narrowed the gap by 0.03 eV. DD-RSH-CAM's share of exact exchange falls from 100% at short range to 19% at long range, which is the inverse of the crystal's electronic permittivity, and is half way between at 0.3 Å. Where a band edge is made of d levels whose shell isn't full, DD-RSH-CAM's gap can be far too wide: by 1 to 3 eV in the monoxides from MnO to NiO (Liu et al., 2020, J. Phys.: Condens. Matter 32, 015502). In our tests it is 0.7 eV too wide in TiO₂, whose shell is empty, and in LiCoO₂, whose cobalt has no moment, it is 6.5 eV where HSE06 gives 4.2.", "At each structure's end our DFT code searched for a lower electronic state, with the net spin free. The atoms were held in that search, so it can miss a state that is lower only once they have moved. For the states that count it found none more than 0.03 eV lower.", "With r²SCAN, VASP also relaxed the states that are stable or nearly so in a larger supercell, of 252 atoms whose images lie 15.1 Å apart, and corrected them likewise. That changed their energies by −0.01 eV at +1, −0.01 eV at 0 and −0.01 eV at −1. DD-RSH-CAM wasn't run in that cell, and its energies at those charges are given the same changes. Any other charge takes the change of the nearest one that was repeated.", "As the Fermi level rises through the gap, the defect's charge goes from +1 to −1. (+1/−1) lies 4.33 eV above the valence-band top and 0.10 eV below the conduction-band bottom. It takes more than one electron at once, but there the charge 0 lies 0.10 eV higher by a hydrogen-like estimate, so near that a negative U isn't shown.", "Counting from the valence-band top, the study from r²SCAN's energies, in HSE06's gap of 3.8 eV, has (+1/−1) at 3.73 eV. That puts (+1/−1) 0.04 eV below HSE06's conduction-band bottom.", "At a charge of +1, it has 1 O at 0.95 Å. At a charge of −1, it has 1 Ta at 1.83 Å and 2 O at 2.18 Å.", "The defect's own relaxation in DD-RSH-CAM gained 0.18 eV at +1, 0.06 eV at 0 and 0.06 eV at −1.", "From H₂ gas at 1000 K and 1 bar, whatever else that would form, H⁺ costs −2.67 eV with the Fermi level at the valence-band top.", "The level (+1/−1) lies so near the conduction-band bottom that the charge −1 may not be stable."]}, "run_times": ["HSE06 single point, with a search for lower states, in our DFT code (112 atoms): 1,258 s on 8 vCPUs (AMD EPYC).", "HSE06 relaxation, with a search for lower states, in our DFT code, 4 runs (112 to 113 atoms): 1,532 to 3,094 s each on 8 vCPUs (AMD EPYC, Intel Xeon).", "HSE06 band edges of the host in our DFT code (28 atoms): 61 s on 16 vCPUs (AMD EPYC).", "HSE06 relaxation of the host's own cell in our DFT code (28 atoms): 318 s on 8 vCPUs (AMD EPYC).", "HSE06 band edges of the host in our DFT code (28 atoms): 111 s on 8 vCPUs (AMD EPYC).", "DD-RSH-CAM single point, with a search for lower states, in our DFT code (112 atoms): 2,037 s on 8 vCPUs (AMD EPYC).", "DD-RSH-CAM relaxation, with a search for lower states, in our DFT code, 4 runs (112 to 113 atoms): 2,692 to 7,090 s each on 8 vCPUs (AMD EPYC, Intel Xeon).", "DD-RSH-CAM band edges of the host in our DFT code (28 atoms): 129 s on 16 vCPUs (AMD EPYC).", "DD-RSH-CAM relaxation of the host's own cell in our DFT code (28 atoms): 524 s on 8 vCPUs (AMD EPYC).", "DD-RSH-CAM band edges of the host in our DFT code (28 atoms): 783 s on 8 vCPUs (Intel Xeon).", "HSE06 single point of a reference in our DFT code (2 atoms): 5 s on 8 vCPUs (AMD EPYC).", "DD-RSH-CAM single point of a reference in our DFT code (2 atoms): 12 s on 8 vCPUs (Intel Xeon).", "r²SCAN single point, with a search for lower states, in our DFT code, 3 runs (112 to 113 atoms): 238 to 255 s each on 8 vCPUs (Intel Xeon).", "r²SCAN single point of a reference in our DFT code (2 atoms): 4 s on 8 vCPUs (AMD EPYC)."]}